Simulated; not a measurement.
{"material": "NbC on InGaP₂(001)", "family": "semiconductors under one contact", "design": {"semiconductor": "InGaP2", "face": "(001)", "contact": "NbC"}, "name": "NbC on InGaP₂(001)", "semiconductor": "InGaP2", "semiconductor_face": "(001)", "contact": "NbC", "contact_structure": "rock salt", "contact_space_group": "Fm-3m", "spin": "none, so any magnetic order is left out", "terminating_element": null, "segregated_element": null, "method": "Periodic cells of alternating semiconductor and contact, each with two interfaces and its own orientation of the contact, which takes the strain. The learned potential PET-MAD chose each cell's endings and arrangement. Our DFT code then relaxed all but the semiconductor's middle in r²SCAN (PAW, 480 eV). A barrier joins r²SCAN's Fermi level to the bulk's HSE06 band edges through the electrostatic potential in that middle, with spin–orbit coupling in the valence edge. It and the interface energy are means of the cell's two interfaces. The interface energy is against the bulk semiconductor and the strained contact, whose strain energy is the learned potential's, at the chemical potentials given, which are in the middle of any range that is left free, and against the pure element for any added atoms. That with no reservoir has each cell at the potentials that favour it least, of those that the two crystals allow with the difference between the two mixed elements held as given. A relaxation has settled once its forces are under 0.12 eV/Å and the next step promises under 0.03 eV, or once they are under 0.35 eV/Å and two steps have gained under 0.03 eV.", "check_against_measurements": {"summary": "The calculated electron barriers were compared with 84 published values, for cleanly laid metals and a few silicides on 16 semiconductors, and their difference between two semiconductors under one contact was 0.42 eV off (root mean square), or 0.38 eV without two partly finished cases. Diamond, SiC, GaN and ZnO were then set aside, as their barriers had been 0.6 to 1.2 eV off in separate checks of changing the contact, and on the other eleven it was 0.30 eV off, against 0.58 eV for predicting none, with barriers that were 0.16 eV too low on average, and nearly 0.4 eV on ZnS, ZnTe and CdTe. The difference between two contacts on one III–V crystal was worse than predicting none, and so was that between two nitrides or other such compounds on Si or Ge. On Ge, counting a later comparison, six of the seven contacts that were calculated under 0.35 eV measure 0.49 to 0.60. The ordered alloys, InAs, GaSb, AlSb, AlP, BP, BAs, BeTe, CdSe, the polar faces of CdS, compound contacts on any of these but Si and Ge, hole barriers, interface energies and the effect of changing the face are unchecked.", "properties": {"electron barrier": {"bar": "missed, with an error in a change of 0.42 eV, against a bar of 0.40 and 1.50 for predicting no change, once two partly finished cases are counted", "least_change_taken_as_resolved": "0.45 eV"}}, "failed": {"a barrier's change between two contacts on one III–V crystal": "an error in a change of 0.22 eV, against a bar of 0.40 and 0.17 for predicting no change", "a barrier's change between two nitrides or other such compounds on Si or Ge": "an error in a change of 0.36 eV, against a bar of 0.40 and 0.26 for predicting no change"}}, "notes": ["with one cell, the barrier is that of the arrangement found, and another search could give a different one", "every interface is clean and at 0 K; the search lets the outer 3 to 4 Å of each crystal mix, which for a reactive metal can take up most or all of the contact, as that may be only 11 Å thick", "the search is short and can miss the lowest arrangement, and the barriers have no image lowering or band bending", "the k-mesh is shifted to leave out the zone's centre, so states at a band's very edge aren't sampled; a negative barrier means that the Fermi level lies in the band, and its size is rough", "VASP supplied the band edges' small steps from the k-mesh to the true extrema, and the spin–orbit shift", "the two mixed elements' chemical potentials differ as the energies of formation of InP and GaP do, or as nearly as the contact allows", "InGaP₂ is an ordered crystal, which stands for the alloy with equal parts"], "caution": "Some of these results are doubtful; see the notes after them.", "electron_barrier_eV": 0.52, "hole_barrier_eV": 1.21, "hse06_band_gap_eV": 1.73, "interface_energy_J_per_m2": 0.46, "interface_energy_with_no_reservoir_J_per_m2": 1.26, "values_are": "means over the cells", "cells_without_a_result": 0, "barrier_standard_error_eV": 0.14, "barrier_standard_error_is": "from the 0.14 eV by which such a contact's cells usually scatter", "chemical_potentials_against_the_elements_eV": {"In": -0.35, "Ga": -0.64, "P": -0.35, "Nb": -0.69, "C": -0.69}, "cells": [{"contact_face": "(111)", "contact_strains_percent": [3.1, -0.8], "area_angstrom2": 80.1, "formula": "C45Ga20In21Nb54P46", "electron_barrier_eV": 0.52, "hole_barrier_eV": 1.21, "interface_energy_J_per_m2": 0.46, "rough_electron_barriers_at_the_semiconductors_upper_and_lower_faces_from_the_field_in_its_middle_eV": [0.42, 0.63], "k_mesh": [6, 2, 1], "largest_force_eV_per_angstrom": 0.091, "relaxation_settled": true, "thickest_mixed_layer_angstrom": 0.0, "contact_atoms": 99, "contact_atoms_over_3.6_angstrom_from_the_semiconductors": 63, "structure_from_the_learned_potential": {"lattice_angstrom": [[4.002, 4.002, 0.0], [-12.006, 8.004, 0.0], [5.129, -4.193, 39.488]], "species": ["Nb", "Nb", "Nb", "Nb", "Nb", "Nb", "Nb", "Nb", "Nb", "C", "C", "C", "C", "C", "C", "C", "C", "C", "Nb", "Nb", "Nb", "Nb", "Nb", "Nb", "Nb", "Nb", "Nb", "P", "P", "P", "P", "P", "P", "In", "In", "In", "In", "In", "P", "P", "P", "P", "P", "Ga", "Ga", "Ga", "Ga", "Ga", "P", "P", "P", "P", "P", "In", "In", "In", "In", "In", "P", "P", "P", "P", "P", "Ga", "Ga", "Ga", "Ga", "Ga", "P", "P", "P", "P", "P", "In", "In", "In", "In", "In", "P", "P", "P", "P", "P", "Ga", "Ga", "Ga", "Ga", "Ga", "P", "P", "P", "P", "P", "In", "In", "In", "In", "In", "P", "P", "P", "P", "P", "Ga", "Ga", "Ga", "Ga", "In", "Ga", "P", "P", "P", "P", "P", "Nb", "Nb", "Nb", "Nb", "Nb", "Nb", "Nb", "Nb", "Nb", "C", "C", "C", "C", "C", "C", "C", "C", "C", "Nb", "Nb", "Nb", "Nb", "Nb", "Nb", "Nb", "Nb", "Nb", "C", "C", "C", "C", "C", "C", "C", "C", "C", "Nb", "Nb", "Nb", "Nb", "Nb", "Nb", "Nb", "Nb", "Nb", "C", "C", "C", "C", "C", "C", "C", "C", "C", "Nb", "Nb", "Nb", "Nb", "Nb", "Nb", "Nb", "Nb", "Nb", "C", "C", "C", "C", "C", "C", "C", "C", "C"], "cartesian_positions_angstrom": [[-5.298, 6.85, -15.933], [-2.181, 7.712, -15.918], [-7.562, 9.094, -15.89], [-0.027, 5.454, -15.898], [-10.659, 8.212, -15.88], [-0.881, 2.36, -15.878], [-3.136, 4.638, -15.872], [2.221, 3.267, -15.832], [-8.438, 5.956, -15.807], [-1.377, 4.151, -14.639], [-6.611, 5.492, -14.597], [-5.742, 8.641, -14.585], [1.764, 5.051, -14.586], [-8.903, 7.752, -14.55], [-4.421, 3.252, -14.575], [-3.491, 6.398, -14.551], [0.882, 1.995, -14.51], [-7.984, 10.876, -14.515], [-2.635, 2.837, -13.523], [-7.005, 7.361, -13.51], [-4.927, 5.085, -13.444], [-3.922, 8.088, -13.42], [0.386, 3.789, -13.402], [-0.406, 0.618, -13.394], [-1.699, 5.947, -13.413], [-6.283, 10.411, -13.387], [-9.309, 9.444, -13.371], [-5.268, 6.956, -11.75], [-7.538, 8.834, -11.667], [-10.672, 8.258, -11.574], [-2.113, 7.854, -11.57], [-1.524, 3.949, -11.551], [1.997, 4.006, -11.494], [-6.077, 10.158, -10.055], [-1.963, 5.89, -9.929], [-1.947, 1.997, -9.9], [2.034, 2.072, -9.838], [-6.009, 5.727, -9.722], [-8.108, 6.008, -8.41], [0.023, 6.029, -8.362], [-3.933, 5.927, -8.316], [0.007, 2.024, -8.301], [-7.962, 10.066, -8.309], [-8.005, 8.033, -7.058], [-3.974, 3.973, -6.977], [-4.03, 7.988, -7.058], [-0.002, 0.032, -6.984], [0.013, 4.028, -7.03], [-9.986, 8.005, -5.723], [-2.018, 8.008, -5.744], [-6.011, 7.989, -5.746], [1.996, 4.01, -5.708], [-1.975, 4.001, -5.706], [-6.003, 10.005, -4.164], [-2.001, 6.003, -4.164], [-6.003, 6.003, -4.164], [2.001, 2.001, -4.164], [-2.001, 2.001, -4.164], [-8.004, 6.003, -2.616], [0.0, 6.003, -2.616], [-4.002, 6.003, -2.616], [-8.004, 10.005, -2.616], [0.0, 2.001, -2.616], [-8.004, 8.004, -1.308], [-4.002, 4.002, -1.308], [-4.002, 8.004, -1.308], [0.0, 0.0, -1.308], [0.0, 4.002, -1.308], [-10.005, 8.004, 0.0], [-2.001, 8.004, 0.0], [-6.003, 8.004, 0.0], [2.001, 4.002, 0.0], [-2.001, 4.002, 0.0], [-6.003, 10.005, 1.549], [-2.001, 6.003, 1.549], [-6.003, 6.003, 1.549], [2.001, 2.001, 1.549], [-2.001, 2.001, 1.549], [-8.004, 6.003, 3.098], [0.0, 6.003, 3.098], [-4.002, 6.003, 3.098], [-8.004, 10.005, 3.098], [0.0, 2.001, 3.098], [-8.004, 8.004, 4.406], [-4.002, 4.002, 4.406], [-4.002, 8.004, 4.406], [0.0, 0.0, 4.406], [0.0, 4.002, 4.406], [-10.018, 8.032, 5.735], [-2.001, 7.997, 5.722], [-6.008, 7.963, 5.66], [1.998, 3.994, 5.761], [-1.978, 4.001, 5.732], [-5.964, 9.957, 7.156], [-6.093, 6.01, 7.245], [-2.01, 5.999, 7.28], [-1.955, 2.015, 7.288], [1.985, 2.01, 7.347], [-4.073, 6.148, 8.719], [-7.914, 9.765, 8.722], [0.04, 6.196, 8.797], [-8.082, 5.954, 8.836], [-0.031, 1.866, 8.96], [-7.751, 11.724, 9.892], [-4.163, 4.216, 9.992], [-7.989, 7.893, 10.165], [-4.062, 7.998, 10.17], [0.592, 5.26, 11.062], [-0.439, 2.504, 11.242], [-6.033, 4.09, 11.472], [-10.006, 8.171, 11.479], [-6.063, 7.594, 11.494], [-2.491, 4.751, 11.578], [2.687, 3.486, 11.577], [1.569, 2.094, 13.303], [-2.893, 6.543, 13.347], [-8.234, 7.87, 13.351], [-3.848, 3.51, 13.353], [-7.398, 11.07, 13.363], [-6.092, 5.734, 13.372], [-0.796, 4.269, 13.386], [-1.623, 1.187, 13.43], [-5.167, 8.796, 13.485], [-8.702, 9.653, 14.468], [-1.196, 6.104, 14.48], [-4.305, 5.242, 14.49], [-9.576, 6.598, 14.512], [0.174, 0.755, 14.517], [1.045, 3.868, 14.517], [-3.38, 8.373, 14.533], [-2.111, 3.008, 14.532], [-6.462, 7.526, 14.6], [0.576, 5.669, 15.794], [-0.261, 2.553, 15.792], [-10.031, 8.36, 15.81], [-4.676, 7.013, 15.823], [-5.624, 3.904, 15.827], [-6.95, 9.298, 15.827], [-2.518, 4.79, 15.831], [2.814, 3.423, 15.831], [-7.776, 6.187, 15.844], [-0.72, 4.344, 17.13], [-1.608, 1.237, 17.12], [-2.912, 6.586, 17.155], [-3.819, 3.463, 17.138], [-5.14, 8.819, 17.138], [-6.022, 5.693, 17.149], [-7.369, 11.063, 17.147], [-8.253, 7.943, 17.152], [1.511, 2.135, 17.142], [-4.239, 5.266, 18.436], [-1.129, 6.15, 18.434], [-6.474, 7.481, 18.441], [-3.361, 8.378, 18.447], [-8.694, 9.728, 18.434], [-9.59, 6.595, 18.444], [1.075, 3.933, 18.425], [0.189, 0.831, 18.429], [-2.031, 3.034, 18.427], [-2.45, 4.823, 19.722], [0.656, 5.723, 19.711], [-4.678, 7.051, 19.718], [-5.563, 3.933, 19.721], [-6.898, 9.278, 19.715], [-7.791, 6.163, 19.717], [2.87, 3.512, 19.714], [-10.016, 8.393, 19.711], [-0.244, 2.623, 19.72], [-5.998, 5.729, 21.003], [-2.895, 6.618, 21.007], [-8.217, 7.962, 20.987], [-5.097, 8.855, 20.992], [1.552, 2.181, 20.982], [-7.337, 11.076, 20.987], [-0.653, 4.426, 21.008], [-1.57, 1.305, 21.003], [-3.772, 3.502, 21.012], [-4.214, 5.3, 22.293], [-1.093, 6.206, 22.314], [-6.426, 7.507, 22.289], [-3.331, 8.394, 22.296], [-8.667, 9.732, 22.269], [-9.556, 6.628, 22.293], [1.138, 3.984, 22.292], [0.232, 0.857, 22.266], [-1.98, 3.098, 22.303]]}, "structure_relaxed_in_r2scan": {"lattice_angstrom": [[4.002, 4.002, 0.0], [-12.006, 8.004, 0.0], [5.127, -4.112, 39.453]], "species": ["Nb", "Nb", "Nb", "Nb", "Nb", "Nb", "Nb", "Nb", "Nb", "C", "C", "C", "C", "C", "C", "C", "C", "C", "Nb", "Nb", "Nb", "Nb", "Nb", "Nb", "Nb", "Nb", "Nb", "P", "P", "P", "P", "P", "P", "In", "In", "In", "In", "In", "P", "P", "P", "P", "P", "Ga", "Ga", "Ga", "Ga", "Ga", "P", "P", "P", "P", "P", "In", "In", "In", "In", "In", "P", "P", "P", "P", "P", "Ga", "Ga", "Ga", "Ga", "Ga", "P", "P", "P", "P", "P", "In", "In", "In", "In", "In", "P", "P", "P", "P", "P", "Ga", "Ga", "Ga", "Ga", "Ga", "P", "P", "P", "P", "P", "In", "In", "In", "In", "In", "P", "P", "P", "P", "P", "Ga", "Ga", "Ga", "Ga", "In", "Ga", "P", "P", "P", "P", "P", "Nb", "Nb", "Nb", "Nb", "Nb", "Nb", "Nb", "Nb", "Nb", "C", "C", "C", "C", "C", "C", "C", "C", "C", "Nb", "Nb", "Nb", "Nb", "Nb", "Nb", "Nb", "Nb", "Nb", "C", "C", "C", "C", "C", "C", "C", "C", "C", "Nb", "Nb", "Nb", "Nb", "Nb", "Nb", "Nb", "Nb", "Nb", "C", "C", "C", "C", "C", "C", "C", "C", "C", "Nb", "Nb", "Nb", "Nb", "Nb", "Nb", "Nb", "Nb", "Nb", "C", "C", "C", "C", "C", "C", "C", "C", "C"], "cartesian_positions_angstrom": [[-5.341, 6.772, -15.92], [-2.241, 7.613, -15.878], [-7.57, 9.014, -15.899], [-0.073, 5.367, -15.868], [-10.716, 8.077, -15.874], [-0.951, 2.252, -15.868], [-3.182, 4.508, -15.804], [2.179, 3.155, -15.792], [-8.482, 5.846, -15.773], [-1.409, 4.045, -14.581], [-6.663, 5.398, -14.591], [-5.794, 8.544, -14.582], [1.714, 4.959, -14.563], [-8.934, 7.657, -14.573], [-4.464, 3.143, -14.554], [-3.557, 6.297, -14.556], [0.813, 1.871, -14.536], [-8.02, 10.748, -14.562], [-2.713, 2.717, -13.399], [-7.053, 7.264, -13.481], [-4.991, 4.984, -13.437], [-3.985, 8.004, -13.389], [0.39, 3.652, -13.377], [-0.443, 0.471, -13.413], [-1.777, 5.892, -13.375], [-6.343, 10.302, -13.345], [-9.353, 9.322, -13.408], [-5.339, 6.856, -11.732], [-7.616, 8.791, -11.653], [-10.743, 8.235, -11.576], [-2.22, 7.838, -11.535], [-1.488, 3.92, -11.561], [1.93, 4.138, -11.449], [-5.949, 10.12, -10.184], [-1.961, 5.862, -9.938], [-1.981, 2.054, -9.826], [2.059, 2.069, -9.911], [-5.99, 5.664, -9.666], [-8.099, 6.003, -8.387], [-0.004, 6.041, -8.313], [-3.919, 5.918, -8.279], [0.046, 2.029, -8.315], [-7.909, 10.063, -8.386], [-8.008, 8.055, -7.082], [-3.982, 3.978, -6.945], [-4.038, 7.995, -7.047], [0.011, 0.005, -7.027], [0.024, 4.013, -7.023], [-9.987, 8.01, -5.726], [-2.027, 8.009, -5.717], [-6.024, 7.993, -5.732], [2.014, 4.009, -5.708], [-1.97, 3.997, -5.689], [-6.003, 10.005, -4.164], [-2.001, 6.003, -4.164], [-6.003, 6.003, -4.164], [2.001, 2.001, -4.164], [-2.001, 2.001, -4.164], [-8.004, 6.003, -2.616], [0.0, 6.003, -2.616], [-4.002, 6.003, -2.616], [-8.004, 10.005, -2.616], [0.0, 2.001, -2.616], [-8.004, 8.004, -1.308], [-4.002, 4.002, -1.308], [-4.002, 8.004, -1.308], [0.0, 0.0, -1.308], [0.0, 4.002, -1.308], [-10.005, 8.004, 0.0], [-2.001, 8.004, 0.0], [-6.003, 8.004, 0.0], [2.001, 4.002, 0.0], [-2.001, 4.002, 0.0], [-6.003, 10.005, 1.549], [-2.001, 6.003, 1.549], [-6.003, 6.003, 1.549], [2.001, 2.001, 1.549], [-2.001, 2.001, 1.549], [-8.004, 6.003, 3.098], [0.0, 6.003, 3.098], [-4.002, 6.003, 3.098], [-8.004, 10.005, 3.098], [0.0, 2.001, 3.098], [-8.004, 8.004, 4.406], [-4.002, 4.002, 4.406], [-4.002, 8.004, 4.406], [0.0, 0.0, 4.406], [0.0, 4.002, 4.406], [-10.019, 8.037, 5.729], [-2.002, 8.0, 5.719], [-6.007, 7.968, 5.657], [1.998, 4.0, 5.754], [-1.978, 3.994, 5.726], [-5.957, 9.962, 7.158], [-6.104, 6.014, 7.254], [-2.007, 5.992, 7.274], [-1.949, 2.01, 7.308], [1.977, 2.017, 7.352], [-4.07, 6.16, 8.702], [-7.915, 9.758, 8.707], [0.036, 6.199, 8.798], [-8.085, 5.97, 8.848], [-0.02, 1.873, 8.974], [-7.718, 11.717, 9.883], [-4.148, 4.227, 9.981], [-7.994, 7.911, 10.193], [-4.062, 7.998, 10.173], [0.557, 5.342, 11.1], [-0.281, 2.514, 11.285], [-6.03, 4.123, 11.453], [-10.006, 8.223, 11.48], [-6.057, 7.622, 11.49], [-2.521, 4.815, 11.569], [2.731, 3.527, 11.58], [1.606, 2.153, 13.31], [-2.84, 6.58, 13.356], [-8.261, 7.93, 13.379], [-3.838, 3.577, 13.34], [-7.4, 11.121, 13.379], [-6.035, 5.731, 13.38], [-0.8, 4.283, 13.365], [-1.602, 1.196, 13.422], [-5.159, 8.846, 13.45], [-8.692, 9.697, 14.533], [-1.174, 6.14, 14.513], [-4.279, 5.284, 14.533], [-9.561, 6.632, 14.534], [0.188, 0.794, 14.541], [1.041, 3.916, 14.534], [-3.374, 8.423, 14.517], [-2.096, 3.023, 14.532], [-6.455, 7.546, 14.592], [0.584, 5.712, 15.773], [-0.257, 2.586, 15.791], [-10.041, 8.385, 15.802], [-4.661, 7.065, 15.783], [-5.605, 3.953, 15.831], [-6.918, 9.332, 15.813], [-2.507, 4.804, 15.849], [2.811, 3.469, 15.872], [-7.775, 6.205, 15.871], [-0.712, 4.374, 17.112], [-1.602, 1.259, 17.118], [-2.912, 6.609, 17.128], [-3.815, 3.493, 17.123], [-5.14, 8.849, 17.137], [-6.029, 5.722, 17.137], [-7.378, 11.067, 17.134], [-8.249, 7.951, 17.137], [1.511, 2.167, 17.129], [-4.248, 5.293, 18.449], [-1.125, 6.188, 18.448], [-6.452, 7.511, 18.462], [-3.388, 8.377, 18.473], [-8.7, 9.711, 18.46], [-9.602, 6.618, 18.479], [1.059, 3.971, 18.455], [0.216, 0.839, 18.455], [-2.041, 3.015, 18.459], [-2.478, 4.846, 19.705], [0.639, 5.736, 19.708], [-4.695, 7.058, 19.713], [-5.578, 3.95, 19.714], [-6.92, 9.28, 19.715], [-7.812, 6.166, 19.714], [2.86, 3.509, 19.706], [-10.035, 8.4, 19.71], [-0.25, 2.604, 19.713], [-6.003, 5.745, 20.956], [-2.936, 6.639, 20.967], [-8.26, 7.954, 20.956], [-5.141, 8.83, 20.97], [1.53, 2.149, 20.954], [-7.342, 11.068, 20.968], [-0.664, 4.418, 20.931], [-1.602, 1.281, 20.975], [-3.801, 3.468, 20.987], [-4.244, 5.289, 22.288], [-1.12, 6.191, 22.287], [-6.479, 7.503, 22.296], [-3.361, 8.399, 22.293], [-8.701, 9.727, 22.286], [-9.593, 6.612, 22.295], [1.098, 3.966, 22.287], [0.199, 0.842, 22.281], [-2.011, 3.084, 22.292]]}}], "notes_on_the_results": {"notes": ["in cell 1 the two interfaces together are rich in the semiconductor's anions, as the search could choose among a face's endings and add atoms; a real contact with fewer to draw on could have another barrier", "the search could add or remove atoms at the chemical potentials given, as if from a reservoir, and the interface energy includes what that gained; had the two crystals been their only source, with pure elements left over or the alloy's proportions shifted, the same cells would give 1.26 J/m², or less if those elements reacted in turn", "along (001) this ordered alloy is a stack of pure planes, and the search tried only three of each face's four endings, so which parent compound's layer meets the contact, and a surplus of up to a plane, may come from that limit or from only a slight preference"]}, "run_times": ["structure search with the learned potential PET-MAD, 5 runs (103 to 188 atoms): 444 to 942 s each on 16 vCPUs (AMD EPYC).", "r²SCAN relaxation in our DFT code (186 atoms): 592 s on 16 vCPUs (Intel Xeon).", "r²SCAN single point in our DFT code (186 atoms): 1,809 s on 16 vCPUs (AMD EPYC)."]}